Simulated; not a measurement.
{"series": "Core levels after adsorption of Sn(NMe2)4 on β-Si₃N₄(0001)", "what_changes": "how the surface is ended", "about": "These values are gathered from the members' own records, and the series may have further members that aren't given here. A pair of members is compared in the methods that have both. The methods disagree on it if two put it in opposite orders, each by more than any stated margin, and it's otherwise too close to tell if one is within that margin. Signs are counted likewise. A percentage is null where the mean size is within the margin. Agreement between methods doesn't show that they're right.", "quantities": [{"quantity": "Sn 3d5/2 binding energy from the clean face's vacuum level, in eV", "methods_and_checks": ["Plane-wave PAW DFT in VASP 6.6.1, as the difference of total energies with and without a core hole, corrected on a surface for the hole's periodic images. Each functional takes the same structure, which r²SCAN+rVV10 in our DFT code relaxed, mostly from a learned potential's proposal. Each element's binding energies are tied to one measured line, so the functionals' agreement on their size shows little, and it's their changes between members that test them. The runs have a frozen core, and on our test molecules r²SCAN's 2p shifts of Al, Si, P and S were on average 6 to 7% larger than all-electron PySCF's, by up to 0.6 eV, and some metals' were off by as large a share or more. A small shift whose initial- and final-state parts nearly cancel can be off by a larger one. A member with unlike atoms of an element gives the sort that its note names. Unless the quantity names an element, that atom can be of another element from one member to the next, as the one that binds comes first. Outside metals each face has its own zero, its vacuum level, so a change of binding energy between faces includes that of their potentials, and spectra wouldn't show it as it stands. Members can differ in their site and coverage, and their own records have the known errors."], "members": [{"member": "bare β-Si₃N₄(0001)", "note": "3d5/2 of Sn in Sn(NMe2)4, bonded to 4 N, and to N of the surface; its own record has a doubt; its sort is unchecked against measurements. Its energy was slow to settle, probably as electrons drifted into a level that the hole pulls down, so every functional's value may include some or all of that transfer.", "HSE06": 492.86, "PBEsol": 492.45}, {"member": "β-Si₃N₄(0001) with 6.0 NH₂ and 6.0 NH per nm²", "note": "3d5/2 of Sn in Sn(NMe2)4 (which has no bond to the surface), bonded to 4 N; its sort is unchecked against measurements", "r²SCAN": 491.09, "HSE06": 491.19, "PBEsol": 490.91}]}, {"quantity": "shift from free Sn(NMe2)4's Sn bonded to 4 N, in eV", "methods_and_checks": ["Plane-wave PAW DFT in VASP 6.6.1, as the difference of total energies with and without a core hole, corrected on a surface for the hole's periodic images. Each functional takes the same structure, which r²SCAN+rVV10 in our DFT code relaxed, mostly from a learned potential's proposal. Each element's binding energies are tied to one measured line, so the functionals' agreement on their size shows little, and it's their changes between members that test them. The runs have a frozen core, and on our test molecules r²SCAN's 2p shifts of Al, Si, P and S were on average 6 to 7% larger than all-electron PySCF's, by up to 0.6 eV, and some metals' were off by as large a share or more. A small shift whose initial- and final-state parts nearly cancel can be off by a larger one. A member with unlike atoms of an element gives the sort that its note names. Unless the quantity names an element, that atom can be of another element from one member to the next, as the one that binds comes first. Outside metals each face has its own zero, its vacuum level, so a change of binding energy between faces includes that of their potentials, and spectra wouldn't show it as it stands. Members can differ in their site and coverage, and their own records have the known errors."], "members": [{"member": "bare β-Si₃N₄(0001)", "note": "3d5/2 of Sn in Sn(NMe2)4, bonded to 4 N, and to N of the surface; counted from free Sn(NMe2)4's Sn bonded to 4 N; its own record has a doubt; its sort is unchecked against measurements. Its energy was slow to settle, probably as electrons drifted into a level that the hole pulls down, so every functional's value may include some or all of that transfer.", "HSE06": 1.28, "PBEsol": 1.12}, {"member": "β-Si₃N₄(0001) with 6.0 NH₂ and 6.0 NH per nm²", "note": "3d5/2 of Sn in Sn(NMe2)4 (which has no bond to the surface), bonded to 4 N; counted from free Sn(NMe2)4's Sn bonded to 4 N; its sort is unchecked against measurements", "r²SCAN": -0.39, "HSE06": -0.39, "PBEsol": -0.42}]}, {"quantity": "N 1s binding energy from the clean face's vacuum level, in eV", "methods_and_checks": ["Plane-wave PAW DFT in VASP 6.6.1, as the difference of total energies with and without a core hole, corrected on a surface for the hole's periodic images. Each functional takes the same structure, which r²SCAN+rVV10 in our DFT code relaxed, mostly from a learned potential's proposal. Each element's binding energies are tied to one measured line, so the functionals' agreement on their size shows little, and it's their changes between members that test them. The runs have a frozen core, and on our test molecules r²SCAN's 2p shifts of Al, Si, P and S were on average 6 to 7% larger than all-electron PySCF's, by up to 0.6 eV, and some metals' were off by as large a share or more. A small shift whose initial- and final-state parts nearly cancel can be off by a larger one. A member with unlike atoms of an element gives the sort that its note names. Unless the quantity names an element, that atom can be of another element from one member to the next, as the one that binds comes first. Outside metals each face has its own zero, its vacuum level, so a change of binding energy between faces includes that of their potentials, and spectra wouldn't show it as it stands. Members can differ in their site and coverage, and their own records have the known errors."], "members": [{"member": "bare β-Si₃N₄(0001)", "note": "1s of N in Sn(NMe2)4, bonded to 2 C and Sn, and to Si of the surface; its own record has a doubt; its sort is unchecked against measurements", "r²SCAN": 405.04, "HSE06": 405.09, "PBEsol": 405.16}, {"member": "β-Si₃N₄(0001) with 6.0 NH₂ and 6.0 NH per nm²", "note": "1s of N in Sn(NMe2)4 (which has no bond to the surface), bonded to 2 C and Sn; its sort is unchecked against measurements", "r²SCAN": 402.93, "HSE06": 402.97, "PBEsol": 403.08}], "agreement": {"margin": 0.1, "all methods": {"on_each_member's_sign": {"agree": 2, "disagree": 0}, "on_each_pair's_order": {"agree": 1, "disagree": 0}}, "HSE06 against r²SCAN": {"on_each_member's_sign": {"agree": 2, "disagree": 0}, "on_each_pair's_order": {"agree": 1, "disagree": 0}, "mean_difference": 0.045, "mean_absolute_difference_as_percent_of_the_mean_size": 0.0, "mean_absolute_difference_in_changes_between_members_as_percent_of_their_mean_size": 0.5}, "PBEsol against r²SCAN": {"on_each_member's_sign": {"agree": 2, "disagree": 0}, "on_each_pair's_order": {"agree": 1, "disagree": 0}, "mean_difference": 0.135, "mean_absolute_difference_as_percent_of_the_mean_size": 0.0, "mean_absolute_difference_in_changes_between_members_as_percent_of_their_mean_size": 1.4}}}, {"quantity": "shift from free Sn(NMe2)4's N bonded to 2 C and Sn, in eV", "methods_and_checks": ["Plane-wave PAW DFT in VASP 6.6.1, as the difference of total energies with and without a core hole, corrected on a surface for the hole's periodic images. Each functional takes the same structure, which r²SCAN+rVV10 in our DFT code relaxed, mostly from a learned potential's proposal. Each element's binding energies are tied to one measured line, so the functionals' agreement on their size shows little, and it's their changes between members that test them. The runs have a frozen core, and on our test molecules r²SCAN's 2p shifts of Al, Si, P and S were on average 6 to 7% larger than all-electron PySCF's, by up to 0.6 eV, and some metals' were off by as large a share or more. A small shift whose initial- and final-state parts nearly cancel can be off by a larger one. A member with unlike atoms of an element gives the sort that its note names. Unless the quantity names an element, that atom can be of another element from one member to the next, as the one that binds comes first. Outside metals each face has its own zero, its vacuum level, so a change of binding energy between faces includes that of their potentials, and spectra wouldn't show it as it stands. Members can differ in their site and coverage, and their own records have the known errors."], "members": [{"member": "bare β-Si₃N₄(0001)", "note": "1s of N in Sn(NMe2)4, bonded to 2 C and Sn, and to Si of the surface; counted from free Sn(NMe2)4's N bonded to 2 C and Sn; its own record has a doubt; its sort is unchecked against measurements", "r²SCAN": 1.66, "HSE06": 1.65, "PBEsol": 1.62}, {"member": "β-Si₃N₄(0001) with 6.0 NH₂ and 6.0 NH per nm²", "note": "1s of N in Sn(NMe2)4 (which has no bond to the surface), bonded to 2 C and Sn; counted from free Sn(NMe2)4's N bonded to 2 C and Sn; its sort is unchecked against measurements", "r²SCAN": -0.45, "HSE06": -0.47, "PBEsol": -0.46}], "agreement": {"margin": 0.1, "all methods": {"on_each_member's_sign": {"agree": 2, "disagree": 0}, "on_each_pair's_order": {"agree": 1, "disagree": 0}}, "HSE06 against r²SCAN": {"on_each_member's_sign": {"agree": 2, "disagree": 0}, "on_each_pair's_order": {"agree": 1, "disagree": 0}, "mean_difference": -0.015, "mean_absolute_difference_as_percent_of_the_mean_size": 1.4, "mean_absolute_difference_in_changes_between_members_as_percent_of_their_mean_size": 0.5}, "PBEsol against r²SCAN": {"on_each_member's_sign": {"agree": 2, "disagree": 0}, "on_each_pair's_order": {"agree": 1, "disagree": 0}, "mean_difference": -0.025, "mean_absolute_difference_as_percent_of_the_mean_size": 2.4, "mean_absolute_difference_in_changes_between_members_as_percent_of_their_mean_size": 1.4}}}, {"quantity": "C 1s binding energy from the clean face's vacuum level, in eV", "methods_and_checks": ["Plane-wave PAW DFT in VASP 6.6.1, as the difference of total energies with and without a core hole, corrected on a surface for the hole's periodic images. Each functional takes the same structure, which r²SCAN+rVV10 in our DFT code relaxed, mostly from a learned potential's proposal. Each element's binding energies are tied to one measured line, so the functionals' agreement on their size shows little, and it's their changes between members that test them. The runs have a frozen core, and on our test molecules r²SCAN's 2p shifts of Al, Si, P and S were on average 6 to 7% larger than all-electron PySCF's, by up to 0.6 eV, and some metals' were off by as large a share or more. A small shift whose initial- and final-state parts nearly cancel can be off by a larger one. A member with unlike atoms of an element gives the sort that its note names. Unless the quantity names an element, that atom can be of another element from one member to the next, as the one that binds comes first. Outside metals each face has its own zero, its vacuum level, so a change of binding energy between faces includes that of their potentials, and spectra wouldn't show it as it stands. Members can differ in their site and coverage, and their own records have the known errors."], "members": [{"member": "bare β-Si₃N₄(0001)", "note": "1s of C in Sn(NMe2)4, bonded to 3 H and N; the mean of 1 at 290.55 and 7 at 291.53 in r²SCAN; its own record has a doubt; its sort is unchecked against measurements", "r²SCAN": 291.4, "HSE06": 291.43, "PBEsol": 291.36}, {"member": "β-Si₃N₄(0001) with 6.0 NH₂ and 6.0 NH per nm²", "note": "1s of C in Sn(NMe2)4 (which has no bond to the surface), bonded to 3 H and N; its sort is unchecked against measurements", "r²SCAN": 290.47, "HSE06": 290.49, "PBEsol": 290.42}], "agreement": {"margin": 0.1, "all methods": {"on_each_member's_sign": {"agree": 2, "disagree": 0}, "on_each_pair's_order": {"agree": 1, "disagree": 0}}, "HSE06 against r²SCAN": {"on_each_member's_sign": {"agree": 2, "disagree": 0}, "on_each_pair's_order": {"agree": 1, "disagree": 0}, "mean_difference": 0.025, "mean_absolute_difference_as_percent_of_the_mean_size": 0.0, "mean_absolute_difference_in_changes_between_members_as_percent_of_their_mean_size": 1.1}, "PBEsol against r²SCAN": {"on_each_member's_sign": {"agree": 2, "disagree": 0}, "on_each_pair's_order": {"agree": 1, "disagree": 0}, "mean_difference": -0.045, "mean_absolute_difference_as_percent_of_the_mean_size": 0.0, "mean_absolute_difference_in_changes_between_members_as_percent_of_their_mean_size": 1.1}}}, {"quantity": "shift from free Sn(NMe2)4's C bonded to 3 H and N, in eV", "methods_and_checks": ["Plane-wave PAW DFT in VASP 6.6.1, as the difference of total energies with and without a core hole, corrected on a surface for the hole's periodic images. Each functional takes the same structure, which r²SCAN+rVV10 in our DFT code relaxed, mostly from a learned potential's proposal. Each element's binding energies are tied to one measured line, so the functionals' agreement on their size shows little, and it's their changes between members that test them. The runs have a frozen core, and on our test molecules r²SCAN's 2p shifts of Al, Si, P and S were on average 6 to 7% larger than all-electron PySCF's, by up to 0.6 eV, and some metals' were off by as large a share or more. A small shift whose initial- and final-state parts nearly cancel can be off by a larger one. A member with unlike atoms of an element gives the sort that its note names. Unless the quantity names an element, that atom can be of another element from one member to the next, as the one that binds comes first. Outside metals each face has its own zero, its vacuum level, so a change of binding energy between faces includes that of their potentials, and spectra wouldn't show it as it stands. Members can differ in their site and coverage, and their own records have the known errors."], "members": [{"member": "bare β-Si₃N₄(0001)", "note": "1s of C in Sn(NMe2)4, bonded to 3 H and N; the mean of 1 at -0.42 and 7 at 0.56 in r²SCAN; counted from free Sn(NMe2)4's C bonded to 3 H and N; its own record has a doubt; its sort is unchecked against measurements", "r²SCAN": 0.44, "HSE06": 0.45, "PBEsol": 0.41}, {"member": "β-Si₃N₄(0001) with 6.0 NH₂ and 6.0 NH per nm²", "note": "1s of C in Sn(NMe2)4 (which has no bond to the surface), bonded to 3 H and N; counted from free Sn(NMe2)4's C bonded to 3 H and N; its sort is unchecked against measurements", "r²SCAN": -0.49, "HSE06": -0.49, "PBEsol": -0.53}], "agreement": {"margin": 0.1, "all methods": {"on_each_member's_sign": {"agree": 2, "disagree": 0}, "on_each_pair's_order": {"agree": 1, "disagree": 0}}, "HSE06 against r²SCAN": {"on_each_member's_sign": {"agree": 2, "disagree": 0}, "on_each_pair's_order": {"agree": 1, "disagree": 0}, "mean_difference": 0.005, "mean_absolute_difference_as_percent_of_the_mean_size": 1.1, "mean_absolute_difference_in_changes_between_members_as_percent_of_their_mean_size": 1.1}, "PBEsol against r²SCAN": {"on_each_member's_sign": {"agree": 2, "disagree": 0}, "on_each_pair's_order": {"agree": 1, "disagree": 0}, "mean_difference": -0.035, "mean_absolute_difference_as_percent_of_the_mean_size": 7.5, "mean_absolute_difference_in_changes_between_members_as_percent_of_their_mean_size": 1.1}}}]}